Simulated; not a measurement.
{"material": "amorphous SiO₂/largely crystalline HfO₂ with an oxide layer of 75% Ho and 25% Ce", "family": "dipole layers between amorphous silica and largely crystalline hafnia", "design": {"dopant": "Ho", "codopant": "Ce", "share": 25}, "added_cations_1e14_per_cm2": {"Ce": 1.81, "Ho": 5.44}, "method": "Learned potentials made this structure. NEP89 quenched the two films, and PET-MAD relaxed them, and then, with every mass set to 25 u, melted the middle of the stack at 5000 K, held it at 3200 K for 4.5 ps, cooled it to 1400 K in 9 ps and then to 100 K, and relaxed it. r²SCAN in our DFT code at 500 eV (PAW, Γ point, dipole correction) then relaxed it for up to 12 steps, towards 0.12 eV/Å. Atoms tagged 0 stayed where the potentials put them, and those tagged 2 moved as one body. The undoped stacks' and crystalline oxides' values were calculated beforehand in our DFT code, with the same PAW files. A threshold shift is the vacuum step of a blank, which is the same stack with a layer of HfO₂, less this stack's. The learned potential is poor for open 4f shells, so it melted Y in place of Ho, and only the DFT relaxation tells the two apart. There Ho is trivalent, with its 4f electrons held in the core, so their levels are left out of the gap.", "check_against_measurements": "This method missed its check: for six elements, differences between mean shifts were 0.32 V off, where 0.25 was allowed and predicting no change gives 0.44. That supports a large change's direction, and not its size. The other quantities are unchecked. No measured shift was compared for Ce. No measured shift was compared for Ho.", "limits": "There is no silicon channel, gate metal or fixed charge, and the layer was put at the interface by hand. The potentials have no explicit long-range electrostatics. PET-MAD's energies favour large dipoles more than r²SCAN's do, so it probably exaggerates differences between layers. The slab's free faces can set its gap. The melt's height is fixed by an assumed volume for each oxide, which the added thickness mostly repeats.", "note": "This is one small glass. Its step scatters from glass to glass by 0.6 to 1.2 V, depending on the layer, so only the mean of many is a prediction. A state's shares are as our DFT code divides it among the atoms, and another division would give other shares.", "caution": "Some of these results are doubtful; see the notes after them.", "zero_of_the_shifts": "The blank only adds HfO₂ to HfO₂, which should shift nothing, yet its vacuum step lies 0.26 ± 0.05 V from that of the stack with no layer, for an unknown cause. So the zero of these shifts is unsure by about that much, and those from the blank were mostly more negative than the measured ones.", "threshold_shift_of_all_cells_V": {"mean": -0.411, "standard_error": 0.067, "cells": 126, "mean_from_the_stack_with_no_layer": -0.133}, "r2SCAN": {"vacuum_step_hafnia_less_silica_eV": -1.048, "slab_gap_eV": 0.861, "highest_filled_state_shares": {"Si": 0.01, "O": 0.95, "Hf": 0.03, "Ho": 0.01, "Ce": 0.0}, "lowest_empty_state_shares": {"Si": 0.0, "O": 0.05, "Hf": 0.0, "Ho": 0.0, "Ce": 0.94}, "threshold_shift_V": -0.784, "largest_force_left_eV_per_angstrom": 0.089, "dopants": {"Ce": {"effective_coordination_number": 6.24, "oxygen_bond_angstrom": 2.315, "share_of_its_oxygens_on_Si": 0.4, "share_of_its_oxygens_on_Hf": 0.8}, "Ho": {"effective_coordination_number": 4.88, "oxygen_bond_angstrom": 2.262, "share_of_its_oxygens_on_Si": 0.83, "share_of_its_oxygens_on_Hf": 0.29}}, "Si_O_Si_bridges": 37, "oxygens_on_one_Si": 22, "O_O_bonds": 0}, "structure_from_the_learned_potentials": {"cell_angstrom": [10.5, 10.5, 29.0], "elements": "Si O O O O Si O Si O O O O O O O O Si O O O O Si Si O Si Si Si Si O O O O O O O O O Si O O O Si Si O O O Si O Si Si Si Si O O Si O O O O O O O Si Si O O Si Si O Si O O Hf O O O Hf O O Hf O Hf Hf Hf O O O Hf Hf Hf O O O O O O O O O O O Hf O Hf Hf O O O Hf Hf O Hf O Hf O O O O O Hf Hf O O O O O Hf O O O O Hf Hf O Hf O O O O O O O Hf Hf Ho O O Ho O Ho Ho Ce Ce O O O O Ho Ho O O O O O O", "tags": "111110011001101000000000011101110111111111001001100110110110101100000001212111111121211212121212122122221121111111212222212221112212211122221222111111111111111111111", "positions_angstrom": [[2.746, 0.296, 10.898], [5.455, 5.094, 11.522], [8.874, 8.365, 13.903], [2.73, 9.599, 11.982], [4.222, 0.236, 10.205], [8.188, 0.898, 6.652], [1.486, 5.811, 5.003], [5.779, 2.159, 13.671], [0.18, 5.011, 15.191], [5.612, 6.841, 7.0], [10.018, 4.666, 8.262], [7.94, 4.36, 11.218], [1.616, 10.142, 16.788], [2.063, 1.444, 7.623], [8.609, 9.62, 10.294], [3.98, 1.221, 5.674], [5.26, 0.381, 6.245], [0.76, 6.857, 7.318], [5.217, 0.581, 7.846], [10.128, 4.132, 5.756], [8.543, 2.496, 6.979], [6.962, 6.324, 7.798], [1.515, 7.2, 5.912], [6.756, 0.891, 5.84], [4.861, 9.972, 8.954], [1.988, 5.879, 11.149], [9.336, 0.611, 10.641], [2.097, 9.327, 15.478], [9.312, 0.175, 5.678], [4.596, 5.102, 14.054], [7.354, 6.963, 11.414], [2.993, 7.164, 10.916], [3.102, 7.544, 6.126], [2.65, 7.5, 13.475], [7.185, 3.012, 13.366], [6.087, 0.569, 13.598], [6.232, 9.344, 9.615], [4.376, 4.467, 12.55], [1.778, 10.364, 9.674], [10.169, 1.255, 9.356], [6.622, 5.595, 9.214], [8.302, 3.041, 12.077], [1.259, 4.335, 5.717], [4.125, 8.691, 8.261], [1.556, 5.532, 9.618], [7.865, 5.227, 6.933], [2.407, 1.551, 5.993], [10.168, 0.298, 11.944], [1.103, 3.838, 15.897], [0.943, 5.465, 8.14], [9.067, 4.085, 7.012], [7.717, 9.18, 8.962], [9.622, 3.092, 12.995], [0.387, 9.993, 7.542], [8.018, 8.317, 15.288], [4.671, 2.85, 12.712], [1.448, 0.438, 5.297], [8.201, 1.734, 11.087], [6.44, 8.46, 14.784], [7.754, 7.709, 8.231], [2.901, 4.717, 11.903], [8.077, 10.421, 7.997], [6.858, 5.546, 10.843], [3.355, 8.13, 12.155], [0.643, 8.482, 5.36], [5.111, 9.277, 5.921], [0.287, 9.986, 5.919], [4.492, 8.036, 6.804], [2.027, 2.975, 5.259], [0.948, 0.635, 8.544], [1.867, 4.512, 7.22], [2.308, 1.63, 11.626], [8.454, 9.684, 22.458], [1.083, 10.059, 14.417], [4.573, 9.677, 23.944], [8.389, 4.55, 18.286], [10.016, 0.971, 19.947], [6.161, 8.086, 17.872], [8.73, 0.773, 18.356], [4.67, 4.268, 16.163], [6.654, 5.146, 16.014], [4.869, 7.824, 19.728], [0.619, 0.922, 23.555], [2.114, 9.776, 18.765], [7.339, 0.935, 22.175], [8.8, 6.168, 20.441], [6.008, 2.567, 20.005], [5.871, 0.93, 23.569], [7.29, 6.267, 17.705], [3.211, 6.168, 22.464], [3.479, 9.731, 20.358], [1.764, 9.67, 23.983], [3.584, 6.187, 20.231], [4.573, 6.172, 23.946], [5.998, 6.038, 19.387], [1.766, 6.167, 23.983], [3.461, 2.706, 20.356], [7.019, 6.184, 23.997], [1.768, 2.669, 23.982], [0.668, 5.958, 19.555], [4.623, 4.428, 21.981], [0.622, 7.921, 23.56], [4.62, 0.925, 21.983], [0.62, 4.42, 23.559], [2.128, 2.691, 18.774], [4.925, 8.161, 12.556], [4.576, 2.68, 23.938], [4.07, 6.142, 16.582], [7.384, 2.585, 18.377], [10.062, 7.826, 19.863], [8.631, 2.656, 20.173], [4.86, 0.874, 19.83], [0.86, 3.911, 17.532], [9.814, 4.502, 19.832], [9.866, 0.934, 21.971], [5.73, 3.71, 17.869], [9.871, 7.929, 21.976], [4.624, 7.92, 21.986], [9.824, 9.684, 23.929], [5.87, 4.43, 23.571], [8.457, 6.184, 22.464], [1.736, 7.739, 15.76], [7.342, 7.932, 22.178], [7.019, 2.681, 23.991], [7.016, 9.681, 23.988], [8.679, 9.674, 20.314], [4.813, 4.359, 19.753], [8.348, 2.426, 16.431], [2.093, 0.92, 22.167], [9.825, 6.178, 23.937], [0.67, 2.871, 20.121], [8.455, 2.684, 22.46], [3.209, 9.671, 22.466], [0.676, 9.763, 20.174], [7.47, 9.543, 18.591], [0.922, 8.107, 18.356], [9.868, 4.432, 21.975], [2.097, 7.919, 22.174], [7.341, 4.437, 22.18], [2.093, 4.42, 22.169], [0.772, 1.128, 18.347], [9.827, 2.68, 23.931], [5.872, 7.927, 23.573], [3.209, 2.672, 22.461], [0.473, 7.069, 13.983], [5.988, 9.605, 19.99], [3.356, 4.29, 18.3], [5.664, 0.042, 15.763], [3.746, 9.483, 15.365], [0.857, 1.504, 13.156], [8.487, 4.089, 15.126], [10.026, 0.73, 16.442], [2.236, 6.41, 17.943], [8.608, 7.812, 18.486], [5.37, 2.371, 15.254], [3.372, 1.025, 18.433], [8.098, 9.68, 16.274], [4.432, 7.304, 14.767], [7.004, 8.779, 12.385], [2.692, 3.792, 15.66], [3.472, 8.211, 18.342], [0.485, 2.399, 15.335], [0.719, 6.197, 12.078], [6.184, 0.749, 17.968], [8.422, 6.958, 16.045]]}, "structure_after_r2SCAN": {"cell_angstrom": [10.5, 10.5, 29.0], "elements": "Si O O O O Si O Si O O O O O O O O Si O O O O Si Si O Si Si Si Si O O O O O O O O O Si O O O Si Si O O O Si O Si Si Si Si O O Si O O O O O O O Si Si O O Si Si O Si O O Hf O O O Hf O O Hf O Hf Hf Hf O O O Hf Hf Hf O O O O O O O O O O O Hf O Hf Hf O O O Hf Hf O Hf O Hf O O O O O Hf Hf O O O O O Hf O O O O Hf Hf O Hf O O O O O O O Hf Hf Ho O O Ho O Ho Ho Ce Ce O O O O Ho Ho O O O O O O", "tags": "111110011001101000000000011101110111111111001001100110110110101100000001212111111121211212121212122122221121111111212222212221112212211122221222111111111111111111111", "positions_angstrom": [[2.756, 0.314, 10.855], [5.491, 5.072, 11.425], [8.962, 8.406, 13.628], [2.74, 9.628, 11.947], [4.233, 0.253, 10.19], [8.188, 0.898, 6.652], [1.486, 5.811, 5.003], [5.835, 2.119, 13.512], [0.242, 5.01, 15.015], [5.612, 6.841, 7.0], [10.018, 4.666, 8.262], [7.99, 4.368, 11.126], [1.776, 10.111, 16.572], [2.063, 1.444, 7.623], [8.617, 9.61, 10.276], [3.98, 1.221, 5.674], [5.26, 0.381, 6.245], [0.76, 6.857, 7.318], [5.217, 0.581, 7.846], [10.128, 4.132, 5.756], [8.543, 2.496, 6.979], [6.962, 6.324, 7.798], [1.515, 7.2, 5.912], [6.756, 0.891, 5.84], [4.861, 9.972, 8.954], [2.015, 5.881, 11.098], [9.329, 0.611, 10.592], [2.197, 9.284, 15.251], [9.312, 0.175, 5.678], [4.675, 5.073, 13.914], [7.382, 6.958, 11.354], [2.968, 7.195, 10.815], [3.102, 7.544, 6.126], [2.708, 7.485, 13.367], [7.226, 3.002, 13.248], [6.172, 0.536, 13.405], [6.241, 9.349, 9.617], [4.417, 4.428, 12.429], [1.778, 10.348, 9.657], [10.165, 1.268, 9.325], [6.619, 5.579, 9.18], [8.326, 3.038, 11.963], [1.259, 4.335, 5.717], [4.125, 8.691, 8.261], [1.575, 5.49, 9.595], [7.865, 5.227, 6.933], [2.407, 1.551, 5.993], [10.178, 0.333, 11.888], [1.189, 3.867, 15.714], [0.943, 5.465, 8.14], [9.067, 4.085, 7.012], [7.721, 9.175, 8.946], [9.661, 3.09, 12.866], [0.387, 9.993, 7.542], [8.128, 8.301, 15.012], [4.717, 2.812, 12.568], [1.448, 0.438, 5.297], [8.178, 1.722, 10.996], [6.538, 8.433, 14.54], [7.754, 7.709, 8.231], [2.943, 4.717, 11.819], [8.077, 10.421, 7.997], [6.893, 5.546, 10.788], [3.37, 8.152, 12.045], [0.643, 8.482, 5.36], [5.111, 9.277, 5.921], [0.287, 9.986, 5.919], [4.492, 8.036, 6.804], [2.027, 2.975, 5.259], [0.948, 0.635, 8.544], [1.867, 4.512, 7.22], [2.332, 1.674, 11.537], [8.669, 9.635, 22.143], [1.123, 10.085, 14.275], [4.788, 9.628, 23.629], [8.605, 4.491, 17.92], [10.211, 0.938, 19.634], [6.321, 8.03, 17.573], [8.9, 0.692, 18.059], [4.784, 4.248, 15.964], [6.793, 5.115, 15.725], [5.066, 7.77, 19.427], [0.835, 0.874, 23.24], [2.327, 9.696, 18.499], [7.554, 0.886, 21.86], [8.998, 6.095, 20.104], [6.214, 2.504, 19.714], [6.086, 0.881, 23.253], [7.453, 6.208, 17.416], [3.426, 6.119, 22.149], [3.701, 9.68, 20.058], [1.98, 9.621, 23.667], [3.782, 6.124, 19.906], [4.789, 6.123, 23.63], [6.204, 5.994, 19.117], [1.981, 6.119, 23.667], [3.669, 2.661, 20.038], [7.234, 6.135, 23.681], [1.984, 2.62, 23.666], [0.889, 5.926, 19.31], [4.839, 4.379, 21.665], [0.837, 7.872, 23.244], [4.835, 0.876, 21.668], [0.836, 4.372, 23.243], [2.322, 2.649, 18.488], [4.952, 8.189, 12.38], [4.792, 2.631, 23.622], [4.245, 6.146, 16.367], [7.571, 2.535, 18.089], [10.219, 7.776, 19.565], [8.839, 2.624, 19.835], [5.055, 0.822, 19.526], [0.997, 3.976, 17.356], [10.041, 4.45, 19.489], [10.082, 0.886, 21.656], [5.962, 3.714, 17.611], [10.086, 7.88, 21.66], [4.839, 7.871, 21.671], [10.039, 9.635, 23.614], [6.085, 4.381, 23.255], [8.672, 6.135, 22.148], [1.772, 7.726, 15.585], [7.557, 7.883, 21.863], [7.235, 2.632, 23.675], [7.231, 9.632, 23.672], [8.889, 9.602, 19.994], [5.023, 4.31, 19.466], [8.478, 2.315, 16.134], [2.308, 0.871, 21.852], [10.04, 6.129, 23.622], [0.893, 2.808, 19.861], [8.67, 2.636, 22.144], [3.425, 9.622, 22.15], [0.891, 9.782, 19.874], [7.647, 9.477, 18.291], [1.092, 8.064, 18.111], [10.083, 4.383, 21.659], [2.312, 7.87, 21.859], [7.556, 4.388, 21.864], [2.308, 4.371, 21.854], [0.878, 1.203, 17.978], [10.042, 2.631, 23.616], [6.088, 7.879, 23.258], [3.424, 2.623, 22.145], [0.465, 7.055, 13.879], [6.189, 9.549, 19.699], [3.58, 4.209, 17.971], [5.757, -0.016, 15.542], [3.842, 9.426, 15.124], [0.889, 1.549, 13.026], [8.6, 4.054, 14.928], [10.178, 0.665, 16.191], [2.389, 6.349, 17.682], [8.78, 7.748, 18.168], [5.411, 2.29, 15.092], [3.526, 0.968, 18.148], [8.213, 9.638, 16.016], [4.572, 7.267, 14.534], [7.025, 8.818, 12.21], [2.767, 3.853, 15.448], [3.645, 8.155, 18.064], [0.598, 2.41, 15.187], [0.74, 6.175, 12.019], [6.338, 0.698, 17.683], [8.571, 6.923, 15.716]]}, "notes_on_the_results": {"known_limit": "Where our DFT code holds a lanthanide's 4f shell in the core, it uses pslibrary's PAW files with an added f projector. That projector was set by agreement with VASP, so a repeat in VASP isn't wholly independent. "}, "run_times": ["melt and quench of 2 cells with the learned potential PET-MAD, 64 runs (165 atoms): 2,097 to 5,542 s each on 4 vCPUs (AMD EPYC, Intel Xeon).", "r²SCAN relaxation in our DFT code, 128 runs (165 atoms): 341 to 6,477 s each on 16 vCPUs (AMD EPYC, Intel Xeon).", "HSE06 single point in our DFT code, 4 runs (165 atoms): 601 to 777 s each on 16 vCPUs (AMD EPYC)."]}